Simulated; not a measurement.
{"formula": "C21H25NO6", "space_group": "P1", "property": "band gap", "method": {"name": "HSE06, without phonons or spin–orbit coupling, but for the values that name the coupling", "program": "dft", "known_error": "In our tests on crystals of molecules or rare-gas atoms, HSE06's gap was 2 to 4.6 eV narrower than our G₀W₀'s and 3.8 narrower than one measured band gap, though 0.3 above one edge of absorption."}, "notes": ["Coordinates of k are in the reciprocal axes of the conventional cell."], "structure": {"cell": {"a": 5.147, "b": 9.747, "c": 10.581, "alpha": 65.16, "beta": 84.31, "gamma": 80.94}, "sites": [["C", "1a", 0, 0, 0], ["C", "1a", 0.0052, 0.6117, 0.2747], ["C", "1a", 0.0286, 0.8473, 0.11], ["C", "1a", 0.1115, 0.6116, 0.6708], ["C", "1a", 0.1749, 0.2396, 0.2575], ["C", "1a", 0.2268, 0.6642, 0.289], ["C", "1a", 0.2551, 0.9617, 0.4242], ["C", "1a", 0.3783, 0.1055, 0.3351], ["C", "1a", 0.4182, 0.1784, 0.5266], ["C", "1a", 0.4265, 0.4168, 0.6508], ["C", "1a", 0.4551, 0.6628, 0.9381], ["C", "1a", 0.5067, 0.2452, 0.7118], ["C", "1a", 0.5006, 0.7816, 0.8099], ["C", "1a", 0.5831, 0.0756, 0.2331], ["C", "1a", 0.6302, 0.529, 0.9818], ["C", "1a", 0.7174, 0.2074, 0.8172], ["C", "1a", 0.7154, 0.7642, 0.7248], ["C", "1a", 0.7874, 0.037, 0.8983], ["C", "1a", 0.8455, 0.5114, 0.8972], ["C", "1a", 0.878, 0.7298, 0.1582], ["C", "1a", 0.8868, 0.6282, 0.7668], ["H", "1a", 0.0016, 0.2476, 0.323], ["H", "1a", 0.048, 0.6569, 0.5636], ["H", "1a", 0.1154, 0.2239, 0.1687], ["H", "1a", 0.1219, 0.9777, 0.505], ["H", "1a", 0.1439, 0.9339, 0.3575], ["H", "1a", 0.2736, 0.6707, 0.6727], ["H", "1a", 0.2599, 0.3464, 0.2176], ["H", "1a", 0.2834, 0.6738, 1.0028], ["H", "1a", 0.3825, 0.6165, 0.3624], ["H", "1a", 0.334, 0.191, 0.7653], ["H", "1a", 0.4075, 0.866, 0.4718], ["H", "1a", 0.3663, 0.8872, 0.7747], ["H", "1a", 0.4867, 0.0441, 0.1637], ["H", "1a", 0.5988, 0.4371, 0.0826], ["H", "1a", 0.6131, 0.9842, 0.9532], ["H", "1a", 0.641, 0.2589, 0.8897], ["H", "1a", 0.6784, 0.1768, 0.1708], ["H", "1a", 0.7337, 0.9825, 0.2888], ["H", "1a", 0.6979, 0.7295, 0.1145], ["H", "1a", 0.7901, 0.1945, 0.5707], ["H", "1a", 0.7469, 0.8562, 0.6237], ["H", "1a", 0.8597, 0.9816, 0.8278], ["H", "1a", 0.8915, 0.2607, 0.7639], ["H", "1a", 0.9418, 0.503, 0.3415], ["H", "1a", 0.9786, 0.4058, 0.9306], ["O", "1a", 0.1455, 0.0926, 0.9905], ["O", "1a", 0.1799, 0.1946, 0.551], ["O", "1a", 0.2068, 0.4521, 0.7148], ["O", "1a", 0.2432, 0.8066, 0.1908], ["O", "1a", 0.5486, 0.5091, 0.5593], ["O", "1a", 0.5362, 0.1419, 0.424], ["N", "1a", 0.598, 0.1933, 0.6038]], "relaxed_in": "r²SCAN+rVV10", "starting_structure": "a measured one from the Crystallography Open Database"}, "values": {"band_gap_eV": 4.35, "gap_type": "direct", "valence_top_at": "zone-boundary point k = (0.5, 0.5, 0.5)", "conduction_bottom_at": "zone-boundary point k = (0.5, 0.5, 0.5)", "least_direct_gap_eV": 4.35, "band_gap_with_spin_orbit_eV": 4.35}, "ground_state": {"method": "r²SCAN+rVV10", "program": "dft", "energy_above_hull_meV_per_atom": 178, "band_gap_eV": 3.5, "magnetic_order": "none"}, "notes_on_the_results": {"notes": ["Spin–orbit coupling doesn't change the gap in r²SCAN on this structure, and so is taken not to change HSE06's.", "The remaining notes are on the crystal's structure and ground state.", "Its volume ends 6% smaller than in the measured structure from which it began. The calculation leaves out thermal and zero-point expansion."]}, "run_times": {"this_property": ["HSE06 single point with band energies (53 atoms, 12 k-points, bands at 4 k-points): 33 s on 16 vCPUs (AMD EPYC).", "r²SCAN single point, 2 runs (53 atoms): 15 s (24 k-points) and 28 s (96 k-points) on 16 vCPUs (AMD EPYC).", "r²SCAN single point with band energies, 2 runs (53 atoms, 24 k-points): 14 s (bands at 15 k-points) and 31 s (bands at 69 k-points) on 16 vCPUs (AMD EPYC).", "r²SCAN+SOC single point with band energies (53 atoms, 24 k-points, with a search for the band edges over many further k-points): 1.8 min on 16 vCPUs (AMD EPYC).", "Together these used 62 vCPU-minutes.", "Of these, the runs added for a study of the band edges with spin–orbit coupling (methods run: r²SCAN, r²SCAN+SOC) used 53 vCPU-minutes.", "A calculation may also rest on runs that weren't added for it."]}}